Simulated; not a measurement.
{"material": "amorphous SiO₂/largely crystalline HfO₂ with an oxide layer of 75% Ge and 25% Ti", "family": "dipole layers between amorphous silica and largely crystalline hafnia", "design": {"dopant": "Ge", "codopant": "Ti", "share": 25}, "added_cations_1e14_per_cm2": {"Ge": 5.44, "Ti": 1.81}, "method": "Learned potentials made this structure. NEP89 quenched the two films, and PET-MAD relaxed them, and then, with every mass set to 25 u, melted the middle of the stack at 5000 K, held it at 3200 K for 4.5 ps, cooled it to 1400 K in 9 ps and then to 100 K, and relaxed it. r²SCAN at 500 eV (PAW, Γ point, dipole correction) then relaxed it for up to 12 steps, towards 0.12 eV/Å. Atoms tagged 0 stayed where the potentials put them, and those tagged 2 moved as one body. The undoped stacks' and crystalline oxides' values were calculated beforehand in the DFT code, with the same PAW files. A threshold shift is the vacuum step of a blank, which is the same stack with a layer of HfO₂, less this stack's.", "check_against_measurements": "This method missed its check: for six elements, differences between mean shifts were 0.32 V off, where 0.25 was allowed and predicting no change gives 0.44. That supports a large change's direction, and not its size. The other quantities are unchecked. No measured shift was compared for Ge. Measured with Ti alone, in other stacks: about +0.25 V for 1 nm of its oxide (Maeng et al., Applied Physics Letters 96, 082905, 2010).", "limits": "There is no silicon channel, gate metal or fixed charge, and the layer was put at the interface by hand. The potentials have no explicit long-range electrostatics. PET-MAD's energies favour large dipoles more than r²SCAN's do, so it probably exaggerates differences between layers. The slab's free faces can set its gap. The melt's height is fixed by an assumed volume for each oxide, which the added thickness mostly repeats.", "note": "This is one small glass. Its step scatters from glass to glass by 0.6 to 1.2 V, depending on the layer, so only the mean of many is a prediction. A state's shares are as the DFT code divides it among the atoms, and another division would give other shares.", "zero_of_the_shifts": "The blank only adds HfO₂ to HfO₂, which should shift nothing, yet its vacuum step lies 0.26 ± 0.05 V from that of the stack with no layer, for an unknown cause. So the zero of these shifts is unsure by about that much, and those from the blank were mostly more negative than the measured ones. This layer's mean shift is negative from the blank and positive from the stack with no layer, so the calculation doesn't show which way it moves a threshold.", "threshold_shift_of_all_cells_V": {"mean": -0.03, "standard_error": 0.064, "cells": 124, "mean_from_the_stack_with_no_layer": 0.237}, "r2SCAN": {"vacuum_step_hafnia_less_silica_eV": -1.743, "slab_gap_eV": 3.963, "highest_filled_state_shares": {"Si": 0.0, "O": 0.94, "Hf": 0.05, "Ge": 0.0, "Ti": 0.0}, "lowest_empty_state_shares": {"Si": 0.01, "O": 0.4, "Hf": 0.2, "Ge": 0.1, "Ti": 0.3}, "threshold_shift_V": 0.138, "largest_force_left_eV_per_angstrom": 0.075, "dopants": {"Ge": {"effective_coordination_number": 4.04, "oxygen_bond_angstrom": 1.765, "share_of_its_oxygens_on_Si": 0.45, "share_of_its_oxygens_on_Hf": 0.32}, "Ti": {"effective_coordination_number": 4.2, "oxygen_bond_angstrom": 1.838, "share_of_its_oxygens_on_Si": 0.22, "share_of_its_oxygens_on_Hf": 0.67}}, "Si_O_Si_bridges": 41, "oxygens_on_one_Si": 14, "O_O_bonds": 0}, "structure_from_the_learned_potentials": {"cell_angstrom": [10.5, 10.5, 29.0], "elements": "Si Si O O Si O O Si O Si Si Si O O O O Si Si O O O O Si O O O O O Si O Si O O O O O Si O Si O Si O O O O O O O O O Si O Si Si Si Si O Si O O O O O Si Si O O O O O O Si O Hf O Hf O O O O O O O O O Hf O Hf Hf O O O O O O Hf Hf O Hf Hf O O O O O O Hf Hf O Hf Hf Hf O O Hf O Hf O O Hf O Hf O O Hf Hf O Hf O O O O O O Hf O O O O Hf O Hf O O O Ge O O Ti O O Ge Ge O Ge O Ti Ge O Ge O O O O O O O O", "tags": "011000010001101000101101010110100101011010111000000101110001111011010101222121111121211212211212111121122221112122212222222212112221112211221111111111111111111111111111", "positions_angstrom": [[4.136, 7.156, 6.307], [7.467, 0.244, 11.453], [6.055, 6.819, 12.37], [8.192, 3.64, 8.626], [0.783, 10.255, 5.959], [3.46, 0.611, 8.991], [5.888, 6.121, 8.526], [1.921, 5.033, 10.559], [10.328, 5.417, 7.904], [1.398, 2.364, 6.453], [1.23, 7.497, 5.878], [9.312, 10.317, 14.048], [7.815, 9.42, 10.568], [1.045, 3.868, 6.029], [1.713, 3.714, 9.65], [9.166, 0.664, 8.824], [3.33, 0.616, 7.384], [4.938, 7.411, 8.923], [7.567, 6.458, 14.696], [4.761, 0.127, 6.845], [1.361, 7.562, 13.316], [6.08, 4.769, 10.62], [5.347, 4.935, 7.504], [3.592, 6.344, 12.759], [4.253, 4.158, 8.413], [8.312, 0.173, 12.82], [7.31, 9.97, 7.06], [1.242, 6.335, 9.873], [8.763, 8.094, 10.501], [4.71, 5.647, 6.188], [8.64, 2.208, 9.504], [0.608, 2.029, 7.834], [0.932, 1.259, 5.324], [1.2, 1.152, 10.312], [3.703, 7.352, 7.866], [3.526, 5.043, 10.644], [5.804, 9.42, 7.129], [4.81, 2.624, 10.634], [6.96, 5.799, 11.494], [8.168, 1.87, 6.679], [0.795, 2.422, 9.435], [9.794, 10.191, 6.556], [7.657, 1.659, 10.639], [5.899, 0.397, 11.797], [2.11, 5.461, 14.676], [0.265, 6.257, 5.435], [1.03, 7.616, 7.508], [5.348, 8.243, 6.06], [2.071, 10.156, 6.978], [5.714, 8.797, 8.632], [7.937, 3.423, 7.052], [9.934, 2.85, 10.174], [8.584, 0.428, 7.303], [4.956, 1.711, 11.984], [4.694, 4.119, 10.049], [2.067, 6.12, 13.184], [6.418, 3.913, 6.875], [10.377, 4.962, 6.342], [2.784, 7.264, 5.45], [4.468, 7.576, 10.477], [9.83, 8.222, 11.699], [7.904, 4.982, 12.505], [7.57, 4.827, 18.321], [0.256, 6.779, 8.673], [4.587, 7.427, 12.107], [7.874, 6.754, 10.576], [2.973, 2.084, 6.754], [9.608, 7.821, 9.141], [0.846, 8.879, 5.108], [9.942, 9.023, 18.164], [8.918, 4.305, 6.097], [8.248, 5.13, 14.077], [3.569, 0.296, 23.828], [10.188, 7.294, 22.364], [6.055, 2.045, 22.064], [8.656, 8.996, 19.758], [6.052, 5.544, 22.072], [4.773, 7.27, 20.307], [6.52, 2.34, 16.434], [4.159, 7.316, 15.482], [4.114, 2.2, 17.875], [8.958, 8.959, 14.885], [0.803, 9.043, 22.072], [10.024, 0.204, 20.193], [0.801, 5.545, 22.078], [8.796, 5.555, 19.691], [1.408, 5.092, 12.101], [2.276, 2.045, 23.456], [0.877, 7.449, 18.507], [8.817, 3.793, 23.833], [8.778, 2.05, 21.869], [5.02, 8.729, 18.27], [7.442, 10.492, 19.739], [3.531, 2.052, 21.872], [9.464, 1.735, 17.987], [10.188, 3.794, 22.361], [5.877, 3.774, 18.098], [3.847, 10.137, 15.628], [0.652, 3.604, 18.412], [3.395, 2.243, 19.752], [6.053, 9.044, 22.069], [7.408, 7.284, 19.591], [6.823, 2.511, 19.207], [3.529, 9.042, 21.876], [3.566, 3.794, 23.831], [8.775, 5.543, 21.876], [2.274, 5.543, 23.461], [3.636, 8.96, 19.714], [4.722, 3.888, 20.03], [8.44, 1.71, 19.816], [2.274, 9.043, 23.459], [8.575, 2.497, 16.186], [8.817, 0.297, 23.823], [8.816, 7.294, 23.834], [7.524, 9.043, 23.457], [1.862, 4.35, 16.881], [10.192, 0.295, 22.356], [6.376, 3.793, 23.882], [3.526, 5.543, 21.874], [7.525, 2.045, 23.453], [3.566, 7.293, 23.829], [4.941, 0.295, 22.358], [6.378, 0.296, 23.882], [1.126, 3.793, 23.888], [3.451, 5.766, 19.718], [7.523, 5.543, 23.459], [5.092, 5.827, 18.153], [3.492, 5.679, 16.284], [1.128, 0.295, 23.882], [1.126, 7.296, 23.892], [6.375, 7.295, 23.885], [5.562, 2.613, 13.224], [4.184, 0.36, 20.188], [5.136, 4.462, 16.009], [4.938, 3.794, 22.357], [8.778, 9.04, 21.874], [9.668, 3.647, 20.097], [9.935, 7.341, 20.225], [0.804, 2.046, 22.069], [4.938, 7.292, 22.358], [9.254, 1.089, 15.059], [0.583, 0.262, 18.224], [7.361, 7.728, 17.116], [2.182, 7.331, 20.133], [1.5, 1.798, 19.198], [5.603, 3.044, 14.98], [0.009, 5.55, 18.661], [6.308, 9.11, 14.853], [3.354, 1.23, 16.36], [9.834, 5.148, 14.328], [4.337, 8.771, 12.995], [6.094, 7.367, 18.355], [7.557, 8.04, 15.409], [2.714, 6.556, 17.915], [4.588, 8.839, 14.755], [1.569, 1.067, 16.655], [0.466, 5.275, 15.8], [0.814, 8.878, 12.33], [2.011, 9.375, 18.551], [2.683, 0.332, 10.584], [9.898, 3.897, 16.654], [0.321, 10.154, 13.422], [0.438, 6.868, 16.508], [2.216, 4.118, 19.631], [3.914, 2.367, 15.135], [2.048, 9.265, 11.126], [7.584, 3.78, 14.781], [3.462, 1.026, 11.999]]}, "structure_after_r2SCAN": {"cell_angstrom": [10.5, 10.5, 29.0], "elements": "Si Si O O Si O O Si O Si Si Si O O O O Si Si O O O O Si O O O O O Si O Si O O O O O Si O Si O Si O O O O O O O O O Si O Si Si Si Si O Si O O O O O Si Si O O O O O O Si O Hf O Hf O O O O O O O O O Hf O Hf Hf O O O O O O Hf Hf O Hf Hf O O O O O O Hf Hf O Hf Hf Hf O O Hf O Hf O O Hf O Hf O O Hf Hf O Hf O O O O O O Hf O O O O Hf O Hf O O O Ge O O Ti O O Ge Ge O Ge O Ti Ge O Ge O O O O O O O O", "tags": "011000010001101000101101010110100101011010111000000101110001111011010101222121111121211212211212111121122221112122212222222212112221112211221111111111111111111111111111", "positions_angstrom": [[4.136, 7.156, 6.307], [7.409, 0.137, 11.349], [5.976, 6.642, 12.376], [8.192, 3.64, 8.626], [0.783, 10.255, 5.959], [3.46, 0.611, 8.991], [5.888, 6.121, 8.526], [1.915, 4.988, 10.497], [10.328, 5.417, 7.904], [1.398, 2.364, 6.453], [1.23, 7.497, 5.878], [9.166, 10.093, 13.974], [7.818, 9.363, 10.435], [1.045, 3.868, 6.029], [1.719, 3.669, 9.594], [9.166, 0.664, 8.824], [3.33, 0.616, 7.384], [4.938, 7.411, 8.923], [7.58, 6.208, 14.748], [4.761, 0.127, 6.845], [1.261, 7.46, 13.307], [6.069, 4.646, 10.581], [5.347, 4.935, 7.504], [3.471, 6.317, 12.669], [4.253, 4.158, 8.413], [8.121, -0.072, 12.776], [7.31, 9.97, 7.06], [1.289, 6.326, 9.828], [8.697, 8.002, 10.457], [4.71, 5.647, 6.188], [8.632, 2.199, 9.514], [0.608, 2.029, 7.834], [0.932, 1.259, 5.324], [1.137, 1.09, 10.278], [3.703, 7.352, 7.866], [3.517, 4.968, 10.648], [5.804, 9.42, 7.129], [4.737, 2.521, 10.518], [6.92, 5.692, 11.466], [8.168, 1.87, 6.679], [0.776, 2.393, 9.429], [9.794, 10.191, 6.556], [7.668, 1.61, 10.655], [5.812, 0.239, 11.54], [2.069, 5.246, 14.526], [0.265, 6.257, 5.435], [1.03, 7.616, 7.508], [5.348, 8.243, 6.06], [2.071, 10.156, 6.978], [5.714, 8.797, 8.632], [7.937, 3.423, 7.052], [9.928, 2.842, 10.178], [8.584, 0.428, 7.303], [4.871, 1.532, 11.795], [4.667, 4.047, 10.026], [1.966, 6.028, 13.101], [6.418, 3.913, 6.875], [10.377, 4.962, 6.342], [2.784, 7.264, 5.45], [4.461, 7.553, 10.468], [9.734, 8.058, 11.685], [7.889, 4.886, 12.446], [7.501, 4.198, 17.954], [0.256, 6.779, 8.673], [4.554, 7.338, 12.083], [7.764, 6.699, 10.536], [2.973, 2.084, 6.754], [9.572, 7.764, 9.119], [0.846, 8.879, 5.108], [9.78, 8.512, 17.879], [8.918, 4.305, 6.097], [8.274, 4.932, 14.015], [3.398, -0.264, 23.529], [10.018, 6.734, 22.066], [5.884, 1.485, 21.766], [8.414, 8.393, 19.389], [5.882, 4.984, 21.773], [4.635, 6.716, 19.985], [6.275, 1.903, 16.069], [4.23, 6.93, 15.346], [3.928, 1.732, 17.569], [8.912, 8.711, 14.816], [0.633, 8.482, 21.774], [9.844, -0.342, 19.892], [0.63, 4.985, 21.779], [8.682, 4.965, 19.388], [1.322, 5.016, 12.004], [2.105, 1.485, 23.158], [0.718, 6.965, 18.3], [8.647, 3.233, 23.534], [8.607, 1.49, 21.57], [4.871, 8.218, 18.028], [7.281, 9.941, 19.498], [3.36, 1.491, 21.574], [9.383, 1.327, 17.788], [10.018, 3.234, 22.063], [5.699, 3.245, 17.813], [3.651, 9.672, 15.644], [0.568, 3.051, 18.113], [3.263, 1.677, 19.478], [5.883, 8.483, 21.77], [7.214, 6.62, 19.492], [6.695, 1.904, 18.764], [3.359, 8.482, 21.577], [3.396, 3.234, 23.532], [8.605, 4.983, 21.578], [2.104, 4.983, 23.162], [3.443, 8.423, 19.419], [4.608, 3.328, 19.741], [8.282, 1.156, 19.537], [2.104, 8.483, 23.161], [8.356, 2.254, 16.062], [8.647, -0.263, 23.524], [8.645, 6.734, 23.536], [7.353, 8.482, 23.158], [1.856, 3.91, 16.662], [10.021, -0.266, 22.057], [6.205, 3.233, 23.584], [3.355, 4.983, 21.576], [7.355, 1.485, 23.154], [3.395, 6.733, 23.531], [4.771, -0.265, 22.06], [6.208, -0.264, 23.584], [0.955, 3.232, 23.59], [3.256, 5.209, 19.463], [7.353, 4.983, 23.161], [4.98, 5.296, 17.893], [3.426, 5.332, 16.092], [0.958, -0.265, 23.584], [0.955, 6.736, 23.594], [6.205, 6.735, 23.586], [5.471, 2.393, 13.063], [4.04, -0.198, 19.892], [4.911, 3.982, 15.738], [4.767, 3.234, 22.058], [8.607, 8.48, 21.576], [9.52, 3.101, 19.843], [9.754, 6.812, 19.915], [0.633, 1.486, 21.77], [4.768, 6.732, 22.06], [9.056, 0.826, 14.999], [0.364, -0.245, 17.982], [7.345, 7.453, 17.211], [2.017, 6.77, 19.941], [1.394, 1.224, 18.961], [5.191, 2.523, 14.782], [-0.064, 4.997, 18.442], [6.283, 8.862, 14.995], [3.061, 0.794, 16.144], [9.881, 4.989, 14.131], [4.382, 8.662, 13.013], [5.896, 6.843, 18.29], [7.568, 7.782, 15.472], [2.63, 6.171, 17.726], [4.596, 8.518, 14.765], [1.294, 0.662, 16.418], [0.432, 4.869, 15.617], [0.715, 8.751, 12.283], [1.819, 8.871, 18.313], [2.585, 0.207, 10.507], [9.907, 3.459, 16.401], [0.178, 10.033, 13.335], [0.334, 6.452, 16.349], [2.096, 3.544, 19.39], [3.571, 1.835, 14.785], [1.932, 9.148, 11.059], [7.741, 3.569, 14.701], [3.387, 0.878, 11.906]]}, "run_times": ["melt and quench of 2 cells with the learned potential PET-MAD, 64 runs (168 atoms): 2,478 to 6,967 s each on 4 vCPUs (AMD EPYC, Intel Xeon).", "r²SCAN relaxation, 127 runs (168 atoms): 91 to 1,007 s each on 16 vCPUs (AMD EPYC, Intel Xeon).", "HSE06 single point, 4 runs (168 atoms): 656 to 1,028 s each on 16 vCPUs (AMD EPYC, Intel Xeon)."]}